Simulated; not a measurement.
{"material": "amorphous SiO₂/largely crystalline HfO₂ with an oxide layer of 75% In and 25% Ho", "family": "dipole layers between amorphous silica and largely crystalline hafnia", "design": {"dopant": "Ho", "codopant": "In", "share": 75}, "added_cations_1e14_per_cm2": {"Ho": 1.81, "In": 5.44}, "method": "Learned potentials made this structure. NEP89 quenched the two films, and PET-MAD relaxed them, and then, with every mass set to 25 u, melted the middle of the stack at 5000 K, held it at 3200 K for 4.5 ps, cooled it to 1400 K in 9 ps and then to 100 K, and relaxed it. r²SCAN in our DFT code at 500 eV (PAW, Γ point, dipole correction) then relaxed it for up to 12 steps, towards 0.12 eV/Å. Atoms tagged 0 stayed where the potentials put them, and those tagged 2 moved as one body. The undoped stacks' and crystalline oxides' values were calculated beforehand in our DFT code, with the same PAW files. A threshold shift is the vacuum step of a blank, which is the same stack with a layer of HfO₂, less this stack's. The learned potential is poor for open 4f shells, so it melted Y in place of Ho, and only the DFT relaxation tells the two apart. There Ho is trivalent, with its 4f electrons held in the core, so their levels are left out of the gap.", "check_against_measurements": "This method missed its check: for six elements, differences between mean shifts were 0.32 V off, where 0.25 was allowed and predicting no change gives 0.44. That supports a large change's direction, and not its size. The other quantities are unchecked. No measured shift was compared for Ho. No measured shift was compared for In.", "limits": "There is no silicon channel, gate metal or fixed charge, and the layer was put at the interface by hand. The potentials have no explicit long-range electrostatics. PET-MAD's energies favour large dipoles more than r²SCAN's do, so it probably exaggerates differences between layers. The slab's free faces can set its gap. The melt's height is fixed by an assumed volume for each oxide, which the added thickness mostly repeats.", "note": "This is one small glass. Its step scatters from glass to glass by 0.6 to 1.2 V, depending on the layer, so only the mean of many is a prediction. A state's shares are as our DFT code divides it among the atoms, and another division would give other shares.", "caution": "Some of these results are doubtful; see the notes after them.", "zero_of_the_shifts": "The blank only adds HfO₂ to HfO₂, which should shift nothing, yet its vacuum step lies 0.26 ± 0.05 V from that of the stack with no layer, for an unknown cause. So the zero of these shifts is unsure by about that much, and those from the blank were mostly more negative than the measured ones. This layer's mean shift is negative from the blank and positive from the stack with no layer, so the calculation doesn't show which way it moves a threshold.", "threshold_shift_of_all_cells_V": {"mean": -0.193, "standard_error": 0.067, "cells": 126, "mean_from_the_stack_with_no_layer": 0.059}, "r2SCAN": {"vacuum_step_hafnia_less_silica_eV": -0.002, "slab_gap_eV": 2.163, "highest_filled_state_shares": {"Si": 0.0, "O": 0.95, "Hf": 0.05, "In": 0.0, "Ho": 0.0}, "lowest_empty_state_shares": {"Si": 0.05, "O": 0.57, "Hf": 0.03, "In": 0.34, "Ho": 0.01}, "threshold_shift_V": -1.839, "largest_force_left_eV_per_angstrom": 0.099, "dopants": {"Ho": {"effective_coordination_number": 5.62, "oxygen_bond_angstrom": 2.284, "share_of_its_oxygens_on_Si": 0.64, "share_of_its_oxygens_on_Hf": 0.55}, "In": {"effective_coordination_number": 4.57, "oxygen_bond_angstrom": 2.12, "share_of_its_oxygens_on_Si": 0.55, "share_of_its_oxygens_on_Hf": 0.41}}, "Si_O_Si_bridges": 41, "oxygens_on_one_Si": 14, "O_O_bonds": 0}, "structure_from_the_learned_potentials": {"cell_angstrom": [10.5, 10.5, 29.0], "elements": "Si O O O O Si Si O O O Si O Si O O Si Si O Si Si O O O O O O O Si O O Si O O O O O O O Si O Si Si O O Si O Si O O O O Si O O O O Si O O O Si O O Si O O Si O O Si Si Si O O O O Hf O O Hf Hf O O O O O Hf O O O O O Hf O O O Hf O O O O O O Hf O O Hf Hf Hf O O O O O Hf O O Hf Hf Hf O O Hf O O Hf O O O O Hf Hf O O Hf O Hf O Hf Hf O Hf Hf O In O Ho O In O O O In In O In O O In O O O Ho O", "tags": "11111010010010001101010101001101001111001001101010010010000111100101101111211121121112111212112221221111212212122111111222222121212211222212222211111111111111111111", "positions_angstrom": [[10.079, 2.398, 11.986], [5.915, 6.102, 11.038], [1.93, 9.6, 12.271], [8.976, 8.258, 18.002], [0.119, 3.864, 11.645], [1.683, 9.349, 5.939], [9.12, 6.865, 9.653], [3.358, 4.165, 8.534], [4.925, 0.256, 5.696], [8.331, 8.174, 10.171], [9.61, 0.079, 6.123], [5.833, 0.377, 8.163], [4.92, 2.204, 10.857], [0.012, 7.313, 8.815], [5.95, 8.423, 5.367], [5.747, 9.278, 8.433], [7.769, 1.747, 9.882], [4.65, 3.634, 11.654], [7.364, 8.308, 6.211], [6.212, 0.241, 12.892], [2.105, 6.207, 7.782], [0.538, 6.339, 12.571], [8.967, 1.576, 5.945], [0.811, 1.409, 11.731], [4.511, 8.769, 7.488], [5.47, 8.623, 9.894], [7.072, 8.589, 7.794], [4.584, 9.181, 5.893], [9.848, 9.795, 11.523], [3.709, 4.903, 16.111], [1.116, 0.447, 8.244], [5.162, 0.919, 11.838], [8.209, 4.13, 6.635], [3.106, 8.949, 5.216], [5.213, 5.417, 13.462], [3.455, 0.041, 15.787], [7.759, 0.134, 9.957], [7.236, 9.618, 12.211], [8.014, 2.541, 6.867], [8.266, 6.064, 8.536], [8.363, 9.543, 10.98], [0.682, 6.831, 7.41], [0.907, 7.991, 6.332], [4.22, 2.1, 14.612], [4.835, 7.323, 10.664], [1.533, 2.036, 8.229], [3.092, 1.663, 15.802], [8.243, 2.182, 8.439], [1.815, 5.209, 10.435], [2.145, 10.183, 7.251], [6.48, 2.259, 6.459], [0.891, 10.333, 11.325], [10.131, 0.107, 7.68], [10.202, 5.732, 6.754], [6.311, 2.418, 10.073], [7.892, 6.78, 6.042], [8.597, 5.654, 6.986], [3.987, 2.076, 7.269], [8.492, 9.428, 5.803], [9.164, 5.974, 11.012], [1.221, 5.004, 11.915], [3.748, 6.602, 9.723], [8.788, 2.141, 11.068], [5.31, 1.259, 6.9], [0.48, 10.253, 5.245], [3.653, 1.959, 9.882], [3.064, 2.584, 8.467], [1.241, 10.324, 9.73], [4.535, 7.888, 12.187], [2.675, 5.5, 9.102], [5.776, 4.799, 12.04], [9.378, 6.154, 12.661], [7.011, 3.328, 15.914], [3.646, 8.054, 19.85], [1.918, 9.378, 21.971], [6.624, 7.084, 15.32], [7.476, 9.743, 18.389], [5.412, 0.105, 18.03], [8.916, 9.378, 21.969], [4.903, 6.577, 16.256], [1.913, 6.933, 19.687], [3.668, 9.052, 23.783], [1.871, 8.25, 17.945], [1.558, 3.192, 18.619], [0.109, 5.464, 19.982], [1.914, 1.405, 21.769], [0.057, 4.476, 18.145], [2.042, 5.679, 18.069], [3.685, 5.452, 20.025], [5.417, 4.126, 21.969], [9.158, 3.152, 17.929], [8.918, 4.13, 21.972], [5.417, 6.725, 19.609], [8.763, 5.682, 17.966], [3.667, 1.359, 23.723], [0.166, 6.611, 23.734], [3.669, 10.491, 22.253], [3.764, 2.331, 17.13], [7.168, 6.61, 23.729], [1.918, 4.13, 21.968], [1.68, 2.243, 15.351], [6.999, 0.232, 20.123], [3.653, 0.182, 20.043], [3.587, 9.44, 18.338], [0.17, 3.8, 23.782], [7.132, 5.54, 20.1], [5.417, 7.905, 23.359], [0.166, 10.493, 22.254], [7.427, 4.055, 17.75], [7.166, 3.8, 23.784], [3.764, 2.735, 19.769], [0.166, 9.053, 23.782], [8.915, 1.406, 21.772], [9.125, 0.245, 18.163], [3.49, 4.108, 18.269], [5.452, 5.387, 17.929], [7.17, 4.101, 12.265], [5.408, 1.428, 19.688], [8.793, 6.876, 19.612], [8.916, 7.906, 23.36], [8.918, 6.657, 21.775], [3.669, 6.61, 23.731], [5.417, 2.654, 23.359], [5.415, 1.405, 21.773], [0.167, 1.36, 23.726], [2.014, 1.525, 19.669], [7.165, 9.051, 23.784], [3.307, 7.469, 15.27], [5.415, 6.653, 21.776], [7.012, 8.033, 19.535], [8.917, 2.654, 23.358], [1.916, 7.907, 23.363], [0.441, 0.257, 20.157], [5.43, 9.75, 13.941], [0.168, 5.245, 22.26], [5.418, 9.376, 21.967], [3.668, 5.243, 22.258], [7.168, 1.358, 23.73], [0.177, 9.608, 18.542], [7.168, 5.242, 22.257], [1.916, 6.657, 21.778], [1.917, 2.654, 23.355], [7.168, 10.492, 22.256], [3.667, 3.8, 23.783], [3.834, 4.061, 14.235], [0.024, 8.14, 15.569], [5.848, 0.825, 15.849], [2.07, 4.392, 13.189], [8.533, 8.039, 15.854], [6.931, 1.327, 13.824], [0.46, 4.992, 16.186], [8.423, 7.363, 13.181], [7.803, 3.316, 14.026], [6.361, 7.62, 13.288], [1.932, 0.242, 18.105], [0.462, 3.729, 14.601], [7.266, 9.712, 16.301], [4.872, 7.905, 17.69], [1.479, 6.88, 16.251], [6.324, 2.829, 18.735], [9.677, 2.358, 13.58], [9.26, 4.966, 13.804], [3.258, 9.164, 13.851], [0.143, 8.019, 19.875]]}, "structure_after_r2SCAN": {"cell_angstrom": [10.5, 10.5, 29.0], "elements": "Si O O O O Si Si O O O Si O Si O O Si Si O Si Si O O O O O O O Si O O Si O O O O O O O Si O Si Si O O Si O Si O O O O Si O O O O Si O O O Si O O Si O O Si O O Si Si Si O O O O Hf O O Hf Hf O O O O O Hf O O O O O Hf O O O Hf O O O O O O Hf O O Hf Hf Hf O O O O O Hf O O Hf Hf Hf O O Hf O O Hf O O O O Hf Hf O O Hf O Hf O Hf Hf O Hf Hf O In O Ho O In O O O In In O In O O In O O O Ho O", "tags": "11111010010010001101010101001101001111001001101010010010000111100101101111211121121112111212112221221111212212122111111222222121212211222212222211111111111111111111", "positions_angstrom": [[10.046, 2.402, 11.909], [5.905, 6.161, 11.02], [1.895, 9.612, 12.218], [8.977, 8.322, 17.631], [0.037, 3.875, 11.536], [1.683, 9.349, 5.939], [9.117, 6.884, 9.638], [3.358, 4.165, 8.534], [4.925, 0.256, 5.696], [8.323, 8.196, 10.128], [9.61, 0.079, 6.123], [5.833, 0.377, 8.163], [4.898, 2.226, 10.814], [0.012, 7.313, 8.815], [5.95, 8.423, 5.367], [5.747, 9.278, 8.433], [7.72, 1.748, 9.858], [4.639, 3.656, 11.609], [7.364, 8.308, 6.211], [6.18, 0.278, 12.803], [2.105, 6.207, 7.782], [0.554, 6.314, 12.541], [8.967, 1.576, 5.945], [0.796, 1.445, 11.636], [4.511, 8.769, 7.488], [5.46, 8.642, 9.887], [7.072, 8.589, 7.794], [4.584, 9.181, 5.893], [9.822, 9.847, 11.479], [3.669, 4.831, 15.878], [1.116, 0.447, 8.244], [5.128, 0.91, 11.733], [8.209, 4.13, 6.635], [3.106, 8.949, 5.216], [5.186, 5.381, 13.433], [3.428, -0.097, 15.693], [7.716, 0.136, 9.901], [7.222, 9.646, 12.14], [8.014, 2.541, 6.867], [8.266, 6.064, 8.536], [8.354, 9.568, 10.925], [0.682, 6.831, 7.41], [0.907, 7.991, 6.332], [4.11, 1.907, 14.372], [4.803, 7.349, 10.641], [1.533, 2.036, 8.229], [3.056, 1.52, 15.667], [8.243, 2.182, 8.439], [1.782, 5.202, 10.393], [2.145, 10.183, 7.251], [6.48, 2.259, 6.459], [0.87, 10.357, 11.287], [10.131, 0.107, 7.68], [10.202, 5.732, 6.754], [6.272, 2.442, 10.003], [7.892, 6.78, 6.042], [8.597, 5.654, 6.986], [3.987, 2.076, 7.269], [8.492, 9.428, 5.803], [9.165, 6.014, 10.992], [1.178, 4.965, 11.861], [3.74, 6.6, 9.704], [8.727, 2.119, 11.048], [5.31, 1.259, 6.9], [0.48, 10.253, 5.245], [3.618, 1.96, 9.874], [3.064, 2.584, 8.467], [1.244, 10.297, 9.704], [4.485, 7.91, 12.142], [2.675, 5.5, 9.102], [5.765, 4.841, 11.997], [9.39, 6.197, 12.631], [6.825, 3.332, 15.681], [3.649, 8.111, 19.463], [1.907, 9.423, 21.586], [6.655, 7.134, 15.112], [7.465, 9.788, 18.041], [5.434, 0.105, 17.695], [8.905, 9.423, 21.585], [4.899, 6.526, 15.908], [1.904, 7.035, 19.335], [3.657, 9.096, 23.399], [1.856, 8.339, 17.573], [1.562, 3.256, 18.257], [0.099, 5.521, 19.635], [1.902, 1.45, 21.385], [0.051, 4.55, 17.801], [2.012, 5.77, 17.738], [3.687, 5.503, 19.637], [5.406, 4.171, 21.585], [9.172, 3.245, 17.365], [8.907, 4.175, 21.588], [5.406, 6.786, 19.235], [8.789, 5.747, 17.638], [3.655, 1.404, 23.339], [0.155, 6.656, 23.349], [3.657, 10.536, 21.868], [3.875, 2.267, 16.866], [7.156, 6.655, 23.344], [1.907, 4.174, 21.583], [1.632, 2.095, 15.254], [6.979, 0.26, 19.762], [3.626, 0.227, 19.638], [3.577, 9.502, 17.903], [0.158, 3.845, 23.398], [7.134, 5.55, 19.686], [5.406, 7.95, 22.975], [0.155, 10.538, 21.869], [7.406, 4.151, 17.495], [7.154, 3.845, 23.4], [3.773, 2.794, 19.43], [0.155, 9.098, 23.398], [8.904, 1.451, 21.388], [9.1, 0.322, 17.831], [3.452, 4.173, 17.964], [5.49, 5.403, 17.576], [7.169, 4.154, 12.113], [5.385, 1.452, 19.332], [8.801, 6.946, 19.259], [8.905, 7.951, 22.975], [8.907, 6.702, 21.391], [3.657, 6.654, 23.347], [5.405, 2.699, 22.974], [5.403, 1.45, 21.388], [0.155, 1.404, 23.341], [2.015, 1.578, 19.31], [7.154, 9.096, 23.399], [3.296, 7.414, 14.952], [5.404, 6.698, 21.391], [7.005, 8.063, 19.166], [8.906, 2.699, 22.974], [1.905, 7.952, 22.978], [0.44, 0.321, 19.776], [5.41, 9.788, 13.825], [0.156, 5.29, 21.876], [5.407, 9.421, 21.582], [3.657, 5.288, 21.873], [7.156, 1.403, 23.345], [0.164, 9.703, 18.16], [7.156, 5.286, 21.873], [1.904, 6.702, 21.394], [1.906, 2.699, 22.97], [7.157, 10.537, 21.871], [3.656, 3.845, 23.398], [3.824, 3.902, 14.061], [0.067, 8.255, 15.214], [5.91, 1.106, 15.714], [2.031, 4.274, 13.073], [8.572, 8.225, 15.49], [6.911, 1.413, 13.644], [0.493, 5.081, 15.877], [8.477, 7.46, 13.108], [7.794, 3.38, 13.875], [6.384, 7.749, 13.152], [1.903, 0.354, 17.711], [0.468, 3.608, 14.528], [7.294, 9.874, 15.949], [4.824, 7.888, 17.302], [1.464, 6.96, 15.92], [6.432, 2.782, 18.401], [9.648, 2.348, 13.495], [9.209, 4.991, 13.718], [3.272, 9.197, 13.739], [0.134, 8.095, 19.498]]}, "notes_on_the_results": {"known_limit": "Where our DFT code holds a lanthanide's 4f shell in the core, it uses pslibrary's PAW files with an added f projector. That projector was set by agreement with VASP, so a repeat in VASP isn't wholly independent. "}, "run_times": ["melt and quench of 2 cells with the learned potential PET-MAD, 64 runs (164 atoms): 1,989 to 6,169 s each on 4 vCPUs (AMD EPYC, Intel Xeon).", "r²SCAN relaxation in our DFT code, 128 runs (164 atoms): 141 to 1,187 s each on 16 vCPUs (AMD EPYC, Intel Xeon).", "HSE06 single point in our DFT code, 4 runs (164 atoms): 423 to 1,317 s each on 16 vCPUs (AMD EPYC, Intel Xeon)."]}